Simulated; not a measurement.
{"formula": "SrSn2F6", "space_group": "C2/c", "property": "Seebeck coefficient against doping and temperature", "of": {"carriers": "holes"}, "method": {"name": "Boltzmann equation at a constant relaxation time, on r²SCAN's bands with spin–orbit coupling", "program": "The DFT code and BoltzTraP2 26.3.1", "known_error": "In our only tests with gaps over 1 eV in r²SCAN, on three oxides and TiCoSb, whose gaps reach 2.2 eV, it fell short of all 14 measured coefficients, typically by a third."}, "notes": ["BoltzTraP2 interpolated the bands from 322 k-points that symmetry leaves distinct, and misses further points near the edges by about 1 meV.", "Each mass is that of one parabolic band with as many holes and the same conductivity or Seebeck coefficient.", "The values without an axis are for grains of all orientations side by side. In so low a symmetry the axes are the conductivity's principal ones, which are found anew at each doping and temperature.", "While one sign of carrier conducts, the coefficient depends on how the relaxation time changes with energy, and not on its length. The second set of values has scattering in proportion to the density of states, which in doped crystals missed measurements by more, nearly always falling short, and sometimes had the wrong sign.", "The highest power factor is sought among the dopings of 10¹⁷ to 10²¹ per cm³ that give the coefficient the carriers' own sign, and leave the Fermi level within 0.5 eV of the gap.", "Doping only moves the Fermi level in the static crystal's bands, which is crude at 10²¹ per cm³. Phonon drag and polarons are left out, and whether the crystal can be so doped or so heated isn't calculated.", "The remaining notes are on the crystal's structure and ground state.", "The gap of a halide in r²SCAN is typically 25 to 35% too narrow, by our tests."], "caution": "The crystal's structure or ground state is in some doubt; see the notes after the results.", "structure": {"cell": {"a": 11.547, "b": 7.908, "c": 7.944, "beta": 124}, "sites": [["Sr", "4e", 0, 0.1356, 0.25], ["Sn", "8f", 0.1671, 0.4114, 0.7657], ["F", "8f", 0.0831, 0.3567, 0.1267], ["F", "8f", 0.1326, 0.0115, 0.5976], ["F", "8f", 0.2048, 0.3942, 0.5327]], "relaxed_in": "r²SCAN", "starting_structure": "a calculated one from the Alexandria database"}, "values": {"net_doping_per_cm3": [1e+18, 1e+19, 1e+20, 1e+21], "seebeck_coefficient_microvolt_per_K": {"300 K": [704, 506, 309, 121], "600 K": [756, 558, 360, 159], "900 K": [780, 582, 383, 182]}, "seebeck_coefficient_with_scattering_by_density_of_states_microvolt_per_K": {"300 K": [650, 452, 261, 104], "600 K": [750, 552, 355, 170], "900 K": [797, 599, 401, 209]}, "seebeck_coefficient_by_axis_microvolt_per_K": {"best conducting": {"300 K": [698, 500, 302, 110], "600 K": [746, 547, 348, 146], "900 K": [765, 567, 368, 166]}, "second": {"300 K": [716, 518, 322, 138], "600 K": [775, 577, 378, 178], "900 K": [802, 604, 405, 204]}, "third": {"300 K": [708, 510, 315, 130], "600 K": [761, 563, 364, 163], "900 K": [785, 587, 388, 187]}}, "conductivity_over_relaxation_time_1e18_per_ohm_m_s": {"300 K": [0.0097, 0.097, 0.96, 8.5], "600 K": [0.0077, 0.077, 0.76, 6.9], "900 K": [0.0064, 0.064, 0.64, 5.9]}, "conductivity_over_relaxation_time_by_axis_1e18_per_ohm_m_s": {"best conducting": {"300 K": [0.018, 0.18, 1.8, 15], "600 K": [0.013, 0.13, 1.3, 11], "900 K": [0.01, 0.1, 1.0, 9.2]}, "second": {"300 K": [0.008, 0.08, 0.79, 7.5], "600 K": [0.0071, 0.071, 0.71, 6.8], "900 K": [0.0066, 0.066, 0.65, 6.3]}, "third": {"300 K": [0.0032, 0.032, 0.32, 2.9], "600 K": [0.0026, 0.026, 0.26, 2.4], "900 K": [0.0023, 0.023, 0.22, 2.1]}}, "fermi_level_below_the_valence_band_top_eV": {"300 K": [-0.15, -0.09, -0.03, 0.05], "600 K": [-0.35, -0.23, -0.11, 0.02], "900 K": [-0.57, -0.39, -0.21, -0.01]}, "conductivity_mass_in_electron_masses": {"300 K": [2.9, 2.9, 2.9, 3.3], "600 K": [3.7, 3.7, 3.7, 4.1], "900 K": [4.4, 4.4, 4.4, 4.8]}, "seebeck_mass_in_electron_masses": {"300 K": [5.1, 5.1, 5.1, 4.5], "600 K": [3.8, 3.8, 3.8, 3.3], "900 K": [3.1, 3.1, 3.0, 2.7]}, "highest_power_factor_over_relaxation_time_1e10_W_per_m_K2_s": {"300 K": 14, "600 K": 18, "900 K": 20}, "doping_at_that_power_factor_per_cm3": {"300 K": 5e+20, "600 K": 7e+20, "900 K": 9e+20}, "seebeck_coefficient_at_that_power_factor_microvolt_per_K": {"300 K": 173, "600 K": 190, "900 K": 192}, "gap_of_these_bands_eV": 3.87}, "ground_state": {"method": "r²SCAN", "program": "dft", "energy_above_hull_meV_per_atom": 18, "magnetic_order": "none"}, "notes_on_the_results": {"notes": ["The bands have a gap of 3.87 eV, against a gap of 3.89 eV without spin–orbit coupling.", "Within 0.3 eV of their top, the valence bands have maxima at a point near k = (0, 0.5, 0) (2 valleys) and at a point near k = (0.07, 0, 0.23) (2 valleys, 0.23 eV lower). Here k is in the reciprocal axes of the conventional cell. Valleys with a barrier of under 15 meV between them count as one.", "The remaining notes are on the crystal's structure and ground state.", "The crystal lies 18 meV per atom above another structure of this formula, one built by analogy in space group P-1."]}, "run_times": {"this_property": ["r²SCAN+SOC single point with band energies, 4 runs (18 atoms, 36 k-points): from 17 s (bands at 44 k-points) to 76 s (bands at 52 k-points) on 16 vCPUs, summing to 2.7 min.", "BoltzTraP2, band interpolation and Boltzmann transport (18 atoms, 8 bands, 322 irreducible k-points): 4 s on 4 vCPUs (Intel Xeon).", "BoltzTraP2, band interpolation and search for valleys (18 atoms, 8 bands, 322 irreducible k-points): 3 s on 4 vCPUs (Intel Xeon).", "Together these used 43 vCPU-minutes."]}}